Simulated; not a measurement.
{"material": "amorphous Ti₀.₆Al₀.₄O₁.₈ on Ge", "family": "amorphous insulators on silicon, germanium and other cubic channels", "design": {"channel": "Ge", "host": "Ti", "guest": "Al", "share": 0.4, "nitrogen": 0}, "what": "one periodic stack of amorphous Ti₀.₆Al₀.₄O₁.₈ and Ge(001), with two interfaces", "formula": "Al20Ti30Ge88O106", "method": "A stack is periodic, with two abrupt interfaces on Ge(001), and has no native oxide, interlayer, hydrogen or fixed charge. The insulator has just enough extra anions to take the electrons of the faces' cut bonds. The insulator was melted and quenched between the faces by the learned potential PET-MAD, with every mass set to 25 u, under restraints that keep the channel whole, its back bonds free of anions, the anions apart and the film unpolarised. Then r²SCAN relaxed it for up to about eight steps at one k-point, with the channel's inner planes held, and lined up the two sides by the potentials at their atoms. The insulator's edges are medians over 6 cells of the glass alone, which PET-MAD quenched and r²SCAN relaxed. They are from PBE0 with 1/ε∞ of exact exchange, in one snapshot of PET-MAD's zero-point and 300 K vibrations. The channel's edges are HSE06's at r²SCAN's lattice, with the valence edge raised as spin–orbit coupling raises r²SCAN's. The code is our DFT code, but for the channel's lattice and spin–orbit shift and the glass's ε∞, which are VASP's.", "check_against_measurements": {"summary": "This method failed its check, against internal photoemission from one group on 12 channels and photoemission from seven groups on silicon. Between channels, a change in the insulator's conduction edge over the channel's valence edge was 0.68 eV off (root mean square), where 0.5 was allowed and predicting no change gives 0.70. A change of insulator was 0.69 eV off for electrons, against 0.64, and 0.87 for holes, against 0.92. Without silica, both were about twice as far off as predicting no change. Against internal photoemission, the conduction edges of insulators other than silica lay 0.5 eV too low on silicon, on average, and 0.5 eV too high on germanium. Barriers for holes were 0.7 eV too high on average, and Al₂O₃'s and HfO₂'s on silicon 0.9 to 2.3 eV too high. Nine of the alloy channels weren't compared, SiGe among them. The channel's gap, which the barrier for electrons subtracts, is unchecked, as are the density, the permittivity and the bonds.", "properties": {}}, "caveats": ["The potential feels no long-range field, and it sets where the ions near the interface end up, and so the interface's dipole. Melting eight pairs again in r²SCAN moved their mean barriers by up to 0.7 eV, and the standard errors leave that out.", "A stack has a gap if r²SCAN gives it over 0.3 eV at its one k-point. The others are averaged in, and the mean is unsound if they are the majority.", "By our own rule, a cell is partly crystallised if its cations' strongest Bragg peak is over half a perfect crystal's. Glassy ones have 0.15 to 0.4 of it, and some lie between.", "The hybrid's gaps of these glasses can miss those of real films by about 2 eV either way. Silica's is 9.9 eV against a measured 8.9 (Afanas'ev and Stesmans, 2000)."], "this_stack": {"electron_barrier_ev": 1.161, "hole_barrier_ev": 3.566, "r2scan_gap_at_one_k_point_ev": 0.788}, "mean_of_all_stacks": {"electron_barrier_ev": 1.26, "hole_barrier_ev": 3.468, "percent_with_a_gap": 100.0}, "partly_crystallised": false, "strongest_bragg_peak_of_the_cations": 0.208, "mean_atom_of_the_channel_faces": {"bonds_to_insulator_anions": 2.062, "bonds_to_insulator_cations": 0.0, "bonds_along_the_face": 0.0, "share_with_under_four_bonds": 0.0}, "largest_force_left_ev_angstrom": 0.111, "quench_ps": 13.8, "structure_from_learned_potential": {"lattice_angstrom": [[11.361, 0.0, 0.0], [0.0, 11.361, 0.0], [0.0, 0.0, 32.101]], "sites_fractional": [["Ge", 0.974, 0.9689, 0.4373], ["Ge", 0.2689, 0.2976, 0.447], ["Ge", 0.999, 0.5219, 0.4471], ["Ge", 0.2181, 0.729, 0.4478], ["Ge", 0.5029, 0.0202, 0.4459], ["Ge", 0.7223, 0.2233, 0.442], ["Ge", 0.4977, 0.4912, 0.4458], ["Ge", 0.7715, 0.7664, 0.4323], ["Ge", 0.1171, 0.3838, 0.4015], ["Ge", 0.3636, 0.1333, 0.4031], ["Ge", 0.1247, 0.8666, 0.397], ["Ge", 0.3723, 0.6268, 0.4038], ["Ge", 0.6271, 0.3771, 0.3992], ["Ge", 0.8691, 0.1227, 0.3983], ["Ge", 0.615, 0.8806, 0.3997], ["Ge", 0.8822, 0.6268, 0.3927], ["Ge", 0.9999, 0.2504, 0.3564], ["Ge", 0.2497, 0.0013, 0.3564], ["Ge", 0.0052, 0.7503, 0.3508], ["Ge", 0.2488, 0.5032, 0.3562], ["Ge", 0.497, 0.2507, 0.3561], ["Ge", 0.7457, 0.9979, 0.354], ["Ge", 0.4954, 0.7491, 0.3565], ["Ge", 0.7511, 0.498, 0.3541], ["Ge", 0.125, 0.125, 0.3097], ["Ge", 0.375, 0.375, 0.3097], ["Ge", 0.125, 0.625, 0.3097], ["Ge", 0.375, 0.875, 0.3097], ["Ge", 0.625, 0.125, 0.3097], ["Ge", 0.875, 0.375, 0.3097], ["Ge", 0.625, 0.625, 0.3097], ["Ge", 0.875, 0.875, 0.3097], ["Ge", 0.0, 0.0, 0.2654], ["Ge", 0.25, 0.25, 0.2654], ["Ge", 0.0, 0.5, 0.2654], ["Ge", 0.25, 0.75, 0.2654], ["Ge", 0.5, 0.0, 0.2654], ["Ge", 0.75, 0.25, 0.2654], ["Ge", 0.5, 0.5, 0.2654], ["Ge", 0.75, 0.75, 0.2654], ["Ge", 0.125, 0.375, 0.2212], ["Ge", 0.375, 0.125, 0.2212], ["Ge", 0.125, 0.875, 0.2212], ["Ge", 0.375, 0.625, 0.2212], ["Ge", 0.625, 0.375, 0.2212], ["Ge", 0.875, 0.125, 0.2212], ["Ge", 0.625, 0.875, 0.2212], ["Ge", 0.875, 0.625, 0.2212], ["Ge", 0.0, 0.25, 0.177], ["Ge", 0.25, 0.0, 0.177], ["Ge", 0.0, 0.75, 0.177], ["Ge", 0.25, 0.5, 0.177], ["Ge", 0.5, 0.25, 0.177], ["Ge", 0.75, 0.0, 0.177], ["Ge", 0.5, 0.75, 0.177], ["Ge", 0.75, 0.5, 0.177], ["Ge", 0.125, 0.125, 0.1327], ["Ge", 0.375, 0.375, 0.1327], ["Ge", 0.125, 0.625, 0.1327], ["Ge", 0.375, 0.875, 0.1327], ["Ge", 0.625, 0.125, 0.1327], ["Ge", 0.875, 0.375, 0.1327], ["Ge", 0.625, 0.625, 0.1327], ["Ge", 0.875, 0.875, 0.1327], ["Ge", 0.008, 0.9928, 0.086], ["Ge", 0.2574, 0.2448, 0.0875], ["Ge", 0.0029, 0.5001, 0.0857], ["Ge", 0.2503, 0.7448, 0.0876], ["Ge", 0.5068, 0.001, 0.0878], ["Ge", 0.756, 0.2468, 0.0858], ["Ge", 0.5027, 0.4961, 0.0899], ["Ge", 0.7552, 0.7507, 0.0901], ["Ge", 0.1425, 0.3763, 0.044], ["Ge", 0.3909, 0.1261, 0.0416], ["Ge", 0.13, 0.8597, 0.0388], ["Ge", 0.3766, 0.6153, 0.0459], ["Ge", 0.6341, 0.3854, 0.0447], ["Ge", 0.8922, 0.1244, 0.0416], ["Ge", 0.6457, 0.8848, 0.0457], ["Ge", 0.8777, 0.6364, 0.044], ["Ge", 0.0304, 0.2454, 0.0003], ["Ge", 0.2907, 0.9701, 0.0006], ["Ge", 0.9969, 0.7397, 0.9883], ["Ge", 0.2931, 0.4651, 0.9962], ["Ge", 0.5117, 0.2674, 0.9987], ["Ge", 0.7995, 0.9718, 0.9962], ["Ge", 0.5097, 0.7522, 0.0134], ["Ge", 0.7153, 0.5507, 0.0023], ["O", 0.4051, 0.3679, 0.4553], ["O", 0.7025, 0.5271, 0.7439], ["O", 0.4038, 0.8948, 0.8688], ["O", 0.639, 0.0757, 0.8826], ["O", 0.5839, 0.0482, 0.7437], ["Al", 0.7896, 0.3241, 0.6241], ["O", 0.645, 0.8692, 0.8458], ["O", 0.636, 0.2903, 0.708], ["O", 0.2097, 0.9464, 0.5537], ["O", 0.2406, 0.8034, 0.4961], ["O", 0.7921, 0.2716, 0.4866], ["O", 0.4353, 0.9649, 0.4908], ["O", 0.8797, 0.8696, 0.6508], ["Ti", 0.1321, 0.9691, 0.611], ["O", 0.4393, 0.6688, 0.836], ["O", 0.4342, 0.1642, 0.5795], ["Ti", 0.1451, 0.3601, 0.5466], ["O", 0.7778, 0.5071, 0.9565], ["O", 0.2972, 0.6095, 0.6744], ["O", 0.1046, 0.5281, 0.7895], ["O", 0.7466, 0.6506, 0.4663], ["O", 0.2543, 0.3268, 0.5839], ["Ti", 0.7075, 0.1432, 0.727], ["O", 0.4004, 0.3616, 0.9783], ["Ti", 0.3364, 0.4821, 0.7137], ["O", 0.8778, 0.205, 0.8895], ["O", 0.1983, 0.206, 0.8907], ["O", 0.9536, 0.3372, 0.9674], ["O", 0.9185, 0.4614, 0.7359], ["Ti", 0.5656, 0.3009, 0.8454], ["O", 0.6817, 0.6473, 0.8286], ["O", 0.7662, 0.0722, 0.7839], ["O", 0.3381, 0.554, 0.7655], ["O", 0.5517, 0.6366, 0.6123], ["O", 0.2178, 0.7323, 0.8124], ["Ti", 0.9462, 0.6062, 0.5511], ["Al", 0.8833, 0.3412, 0.5202], ["O", 0.0974, 0.1519, 0.6051], ["O", 0.7509, 0.0613, 0.6825], ["O", 0.0677, 0.0186, 0.6637], ["O", 0.2766, 0.4277, 0.8319], ["O", 0.0669, 0.2982, 0.7805], ["Ti", 0.069, 0.8958, 0.5287], ["Al", 0.767, 0.3979, 0.7136], ["Ti", 0.9158, 0.7165, 0.6576], ["O", 0.2856, 0.9958, 0.9438], ["O", 0.0216, 0.594, 0.9616], ["Al", 0.9247, 0.475, 0.9448], ["O", 0.8975, 0.8629, 0.975], ["O", 0.8077, 0.0804, 0.5996], ["O", 0.8338, 0.3202, 0.5719], ["O", 0.5586, 0.1714, 0.812], ["O", 0.0011, 0.7782, 0.8552], ["O", 0.7047, 0.8343, 0.5944], ["O", 0.7442, 0.6753, 0.6577], ["O", 0.9987, 0.9815, 0.5708], ["O", 0.3034, 0.736, 0.9235], ["O", 0.364, 0.797, 0.7464], ["O", 0.6381, 0.2756, 0.6208], ["Al", 0.0893, 0.9821, 0.7181], ["Ti", 0.3093, 0.5962, 0.8203], ["O", 0.4093, 0.8599, 0.9882], ["O", 0.8294, 0.2643, 0.7384], ["Ti", 0.9662, 0.8639, 0.8992], ["O", 0.7532, 0.598, 0.5507], ["O", 0.0856, 0.1409, 0.7257], ["O", 0.3259, 0.3428, 0.7395], ["O", 0.8933, 0.6152, 0.8181], ["O", 0.1691, 0.8449, 0.7066], ["Ti", 0.6123, 0.028, 0.8006], ["Al", 0.8451, 0.3482, 0.8703], ["O", 0.6304, 0.0518, 0.5419], ["Ti", 0.6867, 0.6757, 0.713], ["O", 0.6044, 0.2104, 0.9588], ["O", 0.0724, 0.7853, 0.9367], ["O", 0.8094, 0.7929, 0.8994], ["O", 0.8675, 0.8688, 0.4578], ["O", 0.0124, 0.2561, 0.5372], ["O", 0.2485, 0.2197, 0.805], ["O", 0.6703, 0.8097, 0.74], ["O", 0.0079, 0.0959, 0.8147], ["Ti", 0.583, 0.1424, 0.5866], ["O", 0.6024, 0.6518, 0.9851], ["Ti", 0.7004, 0.6708, 0.6017], ["Al", 0.4468, 0.6393, 0.6554], ["Al", 0.0622, 0.655, 0.822], ["O", 0.0525, 0.7264, 0.7657], ["O", 0.5639, 0.8608, 0.9269], ["Al", 0.1288, 0.1433, 0.7814], ["O", 0.0546, 0.0151, 0.9038], ["O", 0.435, 0.8861, 0.5693], ["O", 0.3606, 0.7827, 0.6406], ["Al", 0.2034, 0.7375, 0.6654], ["Ti", 0.417, 0.9287, 0.6321], ["O", 0.1619, 0.4681, 0.7189], ["O", 0.1274, 0.1435, 0.9769], ["O", 0.0494, 0.9932, 0.4851], ["O", 0.2904, 0.0307, 0.6282], ["Ti", 0.9514, 0.1662, 0.5846], ["O", 0.5304, 0.7045, 0.6975], ["Ti", 0.8106, 0.7398, 0.8409], ["O", 0.6043, 0.4312, 0.815], ["O", 0.841, 0.8386, 0.7967], ["O", 0.7644, 0.0239, 0.9445], ["O", 0.0008, 0.7435, 0.5328], ["Ti", 0.2189, 0.8275, 0.7637], ["O", 0.9236, 0.2433, 0.6397], ["O", 0.1308, 0.8182, 0.6239], ["Ti", 0.7326, 0.5172, 0.8023], ["O", 0.2083, 0.3306, 0.4966], ["O", 0.8671, 0.6972, 0.717], ["Ti", 0.7094, 0.1714, 0.9173], ["Ti", 0.3905, 0.8664, 0.922], ["Al", 0.9679, 0.097, 0.8683], ["O", 0.6081, 0.7809, 0.5197], ["O", 0.5811, 0.0023, 0.6189], ["Ti", 0.5936, 0.9006, 0.5545], ["Al", 0.925, 0.3404, 0.7721], ["Ti", 0.0645, 0.1874, 0.6686], ["O", 0.1805, 0.984, 0.7695], ["O", 0.0609, 0.6567, 0.6797], ["Al", 0.2845, 0.2786, 0.8547], ["O", 0.8714, 0.9766, 0.8593], ["O", 0.4999, 0.9046, 0.7907], ["Al", 0.9209, 0.799, 0.7522], ["Al", 0.1714, 0.0996, 0.9268], ["O", 0.5434, 0.5395, 0.4945], ["O", 0.1522, 0.6026, 0.869], ["O", 0.115, 0.6178, 0.464], ["O", 0.9307, 0.4804, 0.4973], ["Ti", 0.1697, 0.6403, 0.922], ["O", 0.8376, 0.3785, 0.8157], ["O", 0.7699, 0.4317, 0.6611], ["Ti", 0.5073, 0.8607, 0.731], ["O", 0.2406, 0.5158, 0.9485], ["O", 0.4775, 0.4777, 0.676], ["O", 0.4236, 0.2524, 0.6544], ["Al", 0.3367, 0.8986, 0.5253], ["O", 0.9228, 0.4587, 0.8919], ["Al", 0.6551, 0.6367, 0.5084], ["Ti", 0.6862, 0.9154, 0.8998], ["Al", 0.4959, 0.8132, 0.8351], ["O", 0.9038, 0.6463, 0.6051], ["Ti", 0.7583, 0.9707, 0.6341], ["Ti", 0.2105, 0.3845, 0.7789], ["Ti", 0.0451, 0.5653, 0.7335], ["Al", 0.8928, 0.9914, 0.799], ["O", 0.4316, 0.2938, 0.8712], ["O", 0.1965, 0.2605, 0.6627], ["O", 0.0677, 0.5006, 0.5604], ["O", 0.6139, 0.1232, 0.4603], ["O", 0.6914, 0.314, 0.884], ["O", 0.4669, 0.9435, 0.6858], ["Al", 0.5489, 0.3379, 0.6646], ["O", 0.9557, 0.9475, 0.7455], ["Ti", 0.3108, 0.2115, 0.6211]]}, "structure_after_r2scan": {"lattice_angstrom": [[11.361, 0.0, 0.0], [0.0, 11.361, 0.0], [0.0, 0.0, 32.101]], "sites_fractional": [["Ge", 0.9662, 0.9663, 0.4384], ["Ge", 0.2635, 0.2986, 0.4445], ["Ge", 0.9948, 0.5245, 0.4455], ["Ge", 0.214, 0.7287, 0.4449], ["Ge", 0.4971, 0.0219, 0.4432], ["Ge", 0.7159, 0.2233, 0.4413], ["Ge", 0.4888, 0.4918, 0.4448], ["Ge", 0.7634, 0.7649, 0.4303], ["Ge", 0.1112, 0.384, 0.4006], ["Ge", 0.36, 0.1353, 0.4017], ["Ge", 0.1185, 0.8703, 0.3972], ["Ge", 0.3694, 0.6277, 0.4027], ["Ge", 0.6226, 0.379, 0.3997], ["Ge", 0.8657, 0.1227, 0.3994], ["Ge", 0.6094, 0.881, 0.399], ["Ge", 0.8773, 0.6288, 0.3918], ["Ge", 0.9972, 0.2476, 0.3556], ["Ge", 0.2482, 0.0008, 0.3554], ["Ge", 0.0042, 0.7497, 0.3503], ["Ge", 0.2461, 0.5025, 0.3555], ["Ge", 0.4963, 0.2515, 0.3554], ["Ge", 0.7447, 0.997, 0.3539], ["Ge", 0.4944, 0.7484, 0.3551], ["Ge", 0.749, 0.4962, 0.3534], ["Ge", 0.125, 0.125, 0.3097], ["Ge", 0.375, 0.375, 0.3097], ["Ge", 0.125, 0.625, 0.3097], ["Ge", 0.375, 0.875, 0.3097], ["Ge", 0.625, 0.125, 0.3097], ["Ge", 0.875, 0.375, 0.3097], ["Ge", 0.625, 0.625, 0.3097], ["Ge", 0.875, 0.875, 0.3097], ["Ge", 0.0, 0.0, 0.2654], ["Ge", 0.25, 0.25, 0.2654], ["Ge", 0.0, 0.5, 0.2654], ["Ge", 0.25, 0.75, 0.2654], ["Ge", 0.5, 0.0, 0.2654], ["Ge", 0.75, 0.25, 0.2654], ["Ge", 0.5, 0.5, 0.2654], ["Ge", 0.75, 0.75, 0.2654], ["Ge", 0.125, 0.375, 0.2212], ["Ge", 0.375, 0.125, 0.2212], ["Ge", 0.125, 0.875, 0.2212], ["Ge", 0.375, 0.625, 0.2212], ["Ge", 0.625, 0.375, 0.2212], ["Ge", 0.875, 0.125, 0.2212], ["Ge", 0.625, 0.875, 0.2212], ["Ge", 0.875, 0.625, 0.2212], ["Ge", 0.0, 0.25, 0.177], ["Ge", 0.25, 0.0, 0.177], ["Ge", 0.0, 0.75, 0.177], ["Ge", 0.25, 0.5, 0.177], ["Ge", 0.5, 0.25, 0.177], ["Ge", 0.75, 0.0, 0.177], ["Ge", 0.5, 0.75, 0.177], ["Ge", 0.75, 0.5, 0.177], ["Ge", 0.125, 0.125, 0.1327], ["Ge", 0.375, 0.375, 0.1327], ["Ge", 0.125, 0.625, 0.1327], ["Ge", 0.375, 0.875, 0.1327], ["Ge", 0.625, 0.125, 0.1327], ["Ge", 0.875, 0.375, 0.1327], ["Ge", 0.625, 0.625, 0.1327], ["Ge", 0.875, 0.875, 0.1327], ["Ge", 0.0055, 0.9928, 0.0858], ["Ge", 0.2541, 0.246, 0.0878], ["Ge", 0.0005, 0.5009, 0.0863], ["Ge", 0.2472, 0.7465, 0.0878], ["Ge", 0.5046, 0.0022, 0.088], ["Ge", 0.7537, 0.2477, 0.0864], ["Ge", 0.5006, 0.4988, 0.0904], ["Ge", 0.753, 0.7529, 0.0901], ["Ge", 0.135, 0.3743, 0.0438], ["Ge", 0.3841, 0.1247, 0.0418], ["Ge", 0.1253, 0.8588, 0.0379], ["Ge", 0.3714, 0.6158, 0.0462], ["Ge", 0.632, 0.3885, 0.0455], ["Ge", 0.8833, 0.1201, 0.0411], ["Ge", 0.6392, 0.8832, 0.0449], ["Ge", 0.8711, 0.6335, 0.0439], ["Ge", 0.0177, 0.2443, 0.0012], ["Ge", 0.2865, 0.9667, 0.001], ["Ge", 0.9899, 0.7377, 0.9896], ["Ge", 0.2874, 0.4645, 0.9979], ["Ge", 0.5038, 0.2706, 0.0033], ["Ge", 0.7896, 0.9679, 0.9944], ["Ge", 0.5037, 0.7509, 0.013], ["Ge", 0.7086, 0.5528, 0.0011], ["O", 0.3989, 0.367, 0.4551], ["O", 0.676, 0.5057, 0.7457], ["O", 0.3694, 0.8926, 0.8668], ["O", 0.62, 0.1021, 0.8866], ["O", 0.5573, 0.0721, 0.7374], ["Al", 0.7762, 0.3342, 0.6239], ["O", 0.6055, 0.8931, 0.8404], ["O", 0.6262, 0.2862, 0.7035], ["O", 0.2036, 0.9369, 0.5532], ["O", 0.2334, 0.8003, 0.4948], ["O", 0.7791, 0.2719, 0.4873], ["O", 0.4247, 0.9656, 0.4873], ["O", 0.8662, 0.8546, 0.6515], ["Ti", 0.1189, 0.9451, 0.609], ["O", 0.4253, 0.6689, 0.8325], ["O", 0.4142, 0.1509, 0.5738], ["Ti", 0.1345, 0.3501, 0.5445], ["O", 0.7724, 0.5153, 0.9547], ["O", 0.2804, 0.6064, 0.6722], ["O", 0.1033, 0.524, 0.7918], ["O", 0.7351, 0.6456, 0.4629], ["O", 0.2332, 0.3018, 0.5832], ["Ti", 0.6949, 0.1378, 0.7243], ["O", 0.3954, 0.3624, 0.9799], ["Ti", 0.3181, 0.4752, 0.713], ["O", 0.8683, 0.2065, 0.8907], ["O", 0.1707, 0.1896, 0.8866], ["O", 0.9315, 0.3348, 0.9699], ["O", 0.9024, 0.4569, 0.7398], ["Ti", 0.549, 0.2528, 0.8554], ["O", 0.6757, 0.6162, 0.8314], ["O", 0.7386, 0.0555, 0.7791], ["O", 0.3261, 0.5387, 0.7662], ["O", 0.5481, 0.6064, 0.6102], ["O", 0.2065, 0.7271, 0.8126], ["Ti", 0.9358, 0.5918, 0.5507], ["Al", 0.8729, 0.3432, 0.5192], ["O", 0.0686, 0.1276, 0.6025], ["O", 0.7433, 0.0521, 0.68], ["O", 0.0563, 0.0039, 0.6634], ["O", 0.2692, 0.4115, 0.8318], ["O", 0.0497, 0.294, 0.7812], ["Ti", 0.0703, 0.8715, 0.5258], ["Al", 0.7511, 0.3902, 0.7137], ["Ti", 0.8882, 0.6996, 0.6594], ["O", 0.2693, 0.9925, 0.9439], ["O", 0.0185, 0.5886, 0.9634], ["Al", 0.9183, 0.4736, 0.9462], ["O", 0.8849, 0.8563, 0.9723], ["O", 0.813, 0.0631, 0.5968], ["O", 0.8251, 0.3329, 0.5721], ["O", 0.5228, 0.1421, 0.8153], ["O", 0.9936, 0.7812, 0.8581], ["O", 0.6879, 0.8252, 0.5947], ["O", 0.7205, 0.6729, 0.6594], ["O", 0.9957, 0.9206, 0.5721], ["O", 0.2929, 0.7341, 0.9258], ["O", 0.3245, 0.7654, 0.7402], ["O", 0.6273, 0.2784, 0.6187], ["Al", 0.0614, 0.9718, 0.7183], ["Ti", 0.2962, 0.5867, 0.8209], ["O", 0.4056, 0.8611, 0.9866], ["O", 0.8092, 0.2611, 0.7413], ["Ti", 0.9467, 0.8585, 0.9028], ["O", 0.743, 0.5963, 0.5485], ["O", 0.0548, 0.1322, 0.7251], ["O", 0.3093, 0.3327, 0.7366], ["O", 0.9057, 0.607, 0.8239], ["O", 0.1343, 0.8308, 0.708], ["Ti", 0.578, 0.0164, 0.7902], ["Al", 0.8324, 0.35, 0.8735], ["O", 0.6219, 0.0575, 0.5433], ["Ti", 0.6689, 0.658, 0.7156], ["O", 0.6042, 0.2145, 0.965], ["O", 0.0593, 0.7792, 0.9368], ["O", 0.786, 0.7945, 0.8955], ["O", 0.8605, 0.8631, 0.457], ["O", 0.9977, 0.2539, 0.5362], ["O", 0.2309, 0.2087, 0.8029], ["O", 0.6371, 0.7885, 0.7426], ["O", 0.9835, 0.0875, 0.8138], ["Ti", 0.5619, 0.1408, 0.5868], ["O", 0.5954, 0.6527, 0.9836], ["Ti", 0.6909, 0.6591, 0.6006], ["Al", 0.4344, 0.6189, 0.6511], ["Al", 0.059, 0.6538, 0.8262], ["O", 0.0355, 0.7182, 0.768], ["O", 0.5477, 0.8724, 0.9202], ["Al", 0.1047, 0.1358, 0.7807], ["O", 0.0296, 0.0081, 0.9046], ["O", 0.4318, 0.8867, 0.5655], ["O", 0.387, 0.7649, 0.6323], ["Al", 0.1673, 0.716, 0.6702], ["Ti", 0.4151, 0.9147, 0.6297], ["O", 0.1472, 0.4619, 0.7201], ["O", 0.112, 0.1452, 0.9752], ["O", 0.0375, 0.9831, 0.4875], ["O", 0.281, 0.0132, 0.6267], ["Ti", 0.9296, 0.1767, 0.5856], ["O", 0.5101, 0.6697, 0.6978], ["Ti", 0.8059, 0.7112, 0.8427], ["O", 0.5663, 0.3875, 0.8194], ["O", 0.8193, 0.8219, 0.8002], ["O", 0.7545, 0.022, 0.9428], ["O", 0.9975, 0.7173, 0.5291], ["Ti", 0.1926, 0.819, 0.7638], ["O", 0.9075, 0.2441, 0.6394], ["O", 0.138, 0.7975, 0.6253], ["Ti", 0.6825, 0.4783, 0.8047], ["O", 0.1979, 0.3221, 0.4945], ["O", 0.8414, 0.6869, 0.7207], ["Ti", 0.7068, 0.1813, 0.9234], ["Ti", 0.3747, 0.8677, 0.9209], ["Al", 0.9478, 0.093, 0.8681], ["O", 0.6072, 0.7858, 0.5164], ["O", 0.5718, 0.9999, 0.6187], ["Ti", 0.5892, 0.9004, 0.5529], ["Al", 0.9061, 0.3353, 0.7749], ["Ti", 0.0489, 0.1699, 0.6671], ["O", 0.1587, 0.978, 0.7678], ["O", 0.0328, 0.6377, 0.6825], ["Al", 0.2669, 0.2616, 0.8538], ["O", 0.8397, 0.9826, 0.8588], ["O", 0.4614, 0.8934, 0.7824], ["Al", 0.9005, 0.7868, 0.7554], ["Al", 0.1508, 0.0916, 0.9265], ["O", 0.5313, 0.544, 0.4935], ["O", 0.1532, 0.5969, 0.8698], ["O", 0.1175, 0.6124, 0.4609], ["O", 0.9243, 0.4799, 0.4962], ["Ti", 0.1622, 0.6356, 0.9238], ["O", 0.8134, 0.3728, 0.818], ["O", 0.7692, 0.4372, 0.6628], ["Ti", 0.4719, 0.8185, 0.7271], ["O", 0.2365, 0.5132, 0.9493], ["O", 0.4487, 0.457, 0.6712], ["O", 0.4198, 0.2193, 0.6507], ["Al", 0.3303, 0.8995, 0.5229], ["O", 0.9207, 0.4553, 0.8933], ["Al", 0.6471, 0.6379, 0.5059], ["Ti", 0.6699, 0.9283, 0.8927], ["Al", 0.463, 0.821, 0.8318], ["O", 0.883, 0.6354, 0.6063], ["Ti", 0.7514, 0.9602, 0.6327], ["Ti", 0.2009, 0.3737, 0.779], ["Ti", 0.03, 0.5552, 0.7385], ["Al", 0.8637, 0.9816, 0.8004], ["O", 0.4097, 0.2625, 0.8762], ["O", 0.1849, 0.2331, 0.6609], ["O", 0.0572, 0.4886, 0.5614], ["O", 0.6102, 0.1201, 0.4591], ["O", 0.6809, 0.3196, 0.8895], ["O", 0.4579, 0.92, 0.6863], ["Al", 0.5284, 0.3225, 0.6623], ["O", 0.9308, 0.9349, 0.7473], ["Ti", 0.2992, 0.1853, 0.6186]]}, "definitions": "The barrier for holes is the channel's valence edge less the insulator's, and that for electrons is the insulator's conduction edge less the channel's. By our own rule, the glass's valence edge passes over one filled level for every 20 anions, which in oxides usually puts it 0.2 to 0.7 eV under the highest, and with nitrogen can put it further. Its conduction edge passes over up to as many empty levels that are spread over fewer than ten atoms.", "run_times": ["r²SCAN and HSE06 on the channel's crystal in our DFT code (8 atoms): 44 s on 16 vCPUs (Intel Xeon).", "melt, quench and vibrations of the glass with PET-MAD, 6 runs (112 atoms): 2,667 to 2,996 s each on 4 vCPUs (AMD EPYC).", "r²SCAN relaxation of the glass in our DFT code, 6 runs (112 atoms): 187 to 575 s each on 16 vCPUs (AMD EPYC, Intel Xeon).", "levels of the glass in our DFT code, once with HSE06 and twice with dielectric-dependent PBE0, 6 runs (112 atoms): 313 to 1,207 s each on 16 vCPUs (AMD EPYC, Intel Xeon).", "melt and quench of the insulator on the channel with PET-MAD, 10 runs (244 atoms): 1,110 to 1,631 s each on 16 vCPUs (AMD EPYC, Intel Xeon).", "r²SCAN relaxation of the stack in our DFT code, 10 runs (244 atoms): 225 to 374 s each on 16 vCPUs (AMD EPYC, Intel Xeon)."]}